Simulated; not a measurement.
{"step": "Al(CH3)2Cl2* → Al(CH3)Cl2* + CH3*", "face": "NiAl(100)", "about": "Part of a network of reactions for the thermal atomic layer deposition of NiAl on itself. The slab was cut from the crystal at rev-vdW-DF2's lattice (a = 2.881 Å), and is 8.6 Å thick, with its lowest 57% of atoms held and Al outermost. In rev-vdW-DF2 its surface energy is 26% above that of the lowest face that was tried, (110), at chemical potentials midway between those of the film's equilibria with its two neighbouring solids. In rev-vdW-DF2's tests of this slab with Cl, CO and an adatom, a finer k-mesh than the energies' moved an energy of adsorption by up to 0.02 eV (1.4%), a wider cell (where the site was the same) by 0.007 eV (0.4%), and more held layers by 0.03 eV (1.9%), where the percentages are of those energies' mean size.", "method": "Plane-wave PAW DFT in our DFT code. rev-vdW-DF2 made the structures and vibrations, from starts that learned potentials proposed, and r²SCAN+rVV10, optB88-vdW and RPBE are single points on those structures. optB88-vdW is close kin to rev-vdW-DF2, so their agreement shows little, and RPBE has no dispersion, so it binds large fragments too weakly. A star marks what is adsorbed. Each fragment is alone in its cell on a clean face, where a film that grows is crowded and rough. Energies are electronic, with no zero-point energy unless they say so. The slab is Al48Ni36, with its lowest 48 atoms held, in a cell of 1.00 nm² by 27.5 Å, with a dipole correction. Its k-mesh is 2×2 shifted for structures and 3×3 shifted for energies, which are extrapolated from a Gaussian smearing of 0.2 eV. Each energy had a search for lower electronic states. rev-vdW-DF2's also tested for a magnet, and the other methods have spin only where it found one. Wavenumbers are with the slab held still, so by the reduced mass the stretch of a bond to one of its atoms is too low, by up to about half where that atom is much the lighter. Reactants and products are each at their lowest found, and apart, from runs that aren't among those timed here. Atoms count as bonded within 1.22 times the sum of their covalent radii plus 0.1 Å, and hollows of different stacking aren't told apart.", "search": "The learned potential PET-MAD began 18 scans and 40 guesses with the bonds half made, and refined the lowest, which it also tried at 24 other places. Another learned potential climbed from 32 copies of the lowest tops. DFT tried 3 of the lowest paths, and a lower one may exist. Moves between sites and conformers are taken to be faster than the step. One calculator jumped between all these structures, which is the likely cause of any warning on its trajectory's energy.", "known_errors": ["Against 15 barriers of small molecules on Ru, Rh, Ir and NiAl, derived from measurements (three are those of functionals that match molecular beams, one of them RPBE), the mean absolute error was 0.41 eV (46% of the mean size) in rev-vdW-DF2, 0.50 (55%) in r²SCAN+rVV10, 0.35 (39%) in optB88-vdW and 0.16 (18%) in RPBE. On average rev-vdW-DF2 put the 7 from the gas 0.56 eV (77%) too low, the 5 splittings on the surface 0.29 eV (31%) too low and the 3 recombinations 0.28 eV (22%) too high. In rev-vdW-DF2, 29 differences between them of over 0.2 eV (0.87 on average) were 58% off, and 86% had the right sign. So rev-vdW-DF2 missed our pass mark (0.2 eV and 25%, with differences under 50% off and 85% right in sign). RPBE met it. Trends between faces are barely tested. No measured case had a halogen, a precursor or a large ligand, or was on Mo or a silicide.", "In all 26 whole reactions that were checked against tabulated enthalpies (of metal halides, carbonyls and RuO₄), all four methods put the way from the gaseous precursor to the film too far uphill, by a mean 1.6 to 1.9 eV a molecule (47% to 57% of the mean size). Their spread doesn't show this error, and how it's shared among the steps is unknown.", "A random 162 steps were searched again on PET-MAD alone, about three times as hard and from another seed. In rev-vdW-DF2 its top was over 0.1 eV lower (about 14% of a typical barrier) in 24, and that much higher in 11. Only 10 of the lower ones were converged saddles that lead to the products, and those were at most 0.5 eV lower.", "As a test of the program alone, VASP made r²SCAN+rVV10 single points on the same structures for 1099 steps of smaller fragments without spin. Its barriers differed from our DFT code's by a mean 0.004 eV (0.6% of their mean size), and by at most 0.03."], "outcome": "The top is a saddle that was converged on DFT's forces, with a negative curvature along its mode. DFT relaxations from its two sides gave the structures before and after it. Those could stop at 0.05 eV/Å, so either may be a shelf and no true minimum.", "top_above_the_reactants_eV": {"rev-vdW-DF2": 0.09, "r²SCAN+rVV10": -0.05, "optB88-vdW": 0.21, "RPBE": 0.54, "range": "0.59 eV, 265% of their mean size (0.26 eV without RPBE)"}, "reaction_energy_eV": {"rev-vdW-DF2": -1.01, "r²SCAN+rVV10": -1.01, "optB88-vdW": -0.99, "RPBE": -0.89, "range": "0.12 eV, 12% of their mean size (0.02 eV without RPBE)", "signs": "agree"}, "rates": {"about": "By transition-state theory, at kT/h over the highest in free energy of the top and the two sides, with no tunnelling, diffusion or count of equivalent paths. Where two fragments meet, a constant is per site, and is to be multiplied by both coverages. The adsorbate's atoms vibrate harmonically on a rigid slab, with imaginary modes and those under 50 cm⁻¹ raised to that, which understates the entropy of what is loosely bound.", "°C": [200, 300, 400], "forward": {"rev-vdW-DF2_zero_point_change_to_the_top_eV": 0.0, "rev-vdW-DF2_prefactor_over_the_top_at_300_°C_per_s": "2.0e+10", "log10_rate_constant_per_s": {"rev-vdW-DF2": [9.4, 9.5, 9.6], "r²SCAN+rVV10": [10.8, 10.7, 10.6], "optB88-vdW": [8.2, 8.5, 8.7], "RPBE": [4.6, 5.6, 6.3], "range": [6.2, 5.1, 4.3], "range_without_RPBE": [2.6, 2.2, 1.9]}}, "backward": {"rev-vdW-DF2_zero_point_change_to_the_top_eV": 0.01, "rev-vdW-DF2_prefactor_over_the_top_at_300_°C_per_s": "3.7e+10", "log10_rate_constant_per_s": {"rev-vdW-DF2": [-1.2, 0.8, 2.2], "r²SCAN+rVV10": [0.2, 2.0, 3.2], "optB88-vdW": [-2.3, -0.1, 1.5], "RPBE": [-4.7, -2.1, -0.2], "range": [4.9, 4.1, 3.4], "range_without_RPBE": [2.5, 2.1, 1.7]}}}, "in_rev-vdW-DF2": {"apart": {"Al(CH3)2Cl2*": "Cl to 1 Al (×2)", "Al(CH3)Cl2*": "Al to 1 Al; Cl to 1 Al (×2)", "CH3*": "C to 1 Al"}, "along_the_path": {"before": {"eV_against_the_top_on_the_structures_mesh": -0.03, "parting_Al1–C2_Å": 2.18, "bonded": "Al to 4 Al and 1 Ni; C to 1 Al (×2); Cl to 1 Al (×2)"}, "top": {"eV_against_the_top_on_the_structures_mesh": 0.0, "parting_Al1–C2_Å": 2.27, "bonded": "Al to 4 Al and 1 Ni; C to 1 Al; Cl to 1 Al (×2)"}, "after": {"eV_against_the_top_on_the_structures_mesh": -0.11, "parting_Al1–C2_Å": 2.97, "bonded": "Al to 4 Al and 1 Ni; C to 1 Al; Cl to 1 Al (×2)"}}, "at_the_top": {"bonds_to_the_slab_Å": {"Al1–Ni(s)": [2.53], "Al1–Al(s)": [2.63, 2.71, 2.89, 2.9], "C2–Al(s)": [2.14], "Cl10–Al(s)": [2.37], "Cl11–Al(s)": [2.28]}, "own_bonds_Å": {"Al1–C2": 2.27, "Al1–C6": 2.03, "Al1–Cl10": 2.36, "Al1–Cl11": 2.55}, "bader_charge_e": -1.23, "bader_charges_e": {"Al1": 2.08, "C2": -0.84, "C6": -0.79, "Cl10": -0.87, "Cl11": -0.87}, "work_function_eV": {"clean": 4.22, "with_it": 3.96}, "d_band_centre_of_the_bonded_atoms_when_clean_eV": -1.98, "largest_move_of_a_slab_atom_Å": 0.6, "wavenumbers_cm-1": "40i 72 90 103 136 171 176 190 199 219 232 254 275 307 317 387 519 542 609 650 707 1180 1223 1361 1376 1382 1399 2872 2890 2940 2945 2998 3006", "structure_Å": "Al1 0.00 0.00 1.75; C2 2.14 0.58 2.28; H3 2.56 1.59 2.36; H4 1.54 0.49 3.21; H5 2.94 -0.16 2.40; C6 0.31 -1.80 2.64; H7 0.05 -1.49 3.67; H8 1.35 -2.16 2.67; H9 -0.37 -2.65 2.45; Cl10 -0.52 2.20 2.44; Cl11 -2.45 -0.40 2.33; Ni(s) -0.15 0.11 -0.77; Al(s) -2.33 -0.30 0.06; Al(s) -0.62 2.27 0.08; Al(s) 2.00 0.58 0.14; Al(s) 0.25 -2.06 0.02"}}, "notes": ["In r²SCAN+rVV10 the top lies below the reactants or the products, so the barrier is only the rise to the higher of those."], "run_times": ["a search for a fragment's poses with the learned potential PET-MAD (95 atoms): 728 s on 16 vCPUs (AMD EPYC).", "a search for a step's saddles with the learned potential PET-MAD (95 atoms): 1,236 s on 16 vCPUs (AMD EPYC).", "rev-vdW-DF2 search for a saddle and its ends in our DFT code, with the learned potential PET-MAD choosing the steps, 2 runs (95 atoms): 416 to 972 s each on 16 vCPUs (AMD EPYC).", "rev-vdW-DF2 relaxation of a slab in our DFT code (84 atoms): 53 s on 16 vCPUs (Intel Xeon).", "rev-vdW-DF2 single point on a slab in our DFT code, with a search for lower electronic states, 3 runs (84 to 95 atoms): 37 to 388 s each on 16 vCPUs (AMD EPYC, Intel Xeon).", "r²SCAN+rVV10 single point on a slab in our DFT code, with a search for lower electronic states, 2 runs (84 to 95 atoms): 130 to 149 s each on 16 vCPUs (AMD EPYC).", "optB88-vdW single point on a slab in our DFT code, with a search for lower electronic states, 2 runs (84 to 95 atoms): 51 to 73 s each on 16 vCPUs (AMD EPYC, Intel Xeon).", "RPBE single point on a slab in our DFT code, with a search for lower electronic states, 2 runs (84 to 95 atoms): 32 to 44 s each on 16 vCPUs (AMD EPYC, Intel Xeon).", "searches for saddles and their ends with a learned potential, and not DFT (95 atoms): 15 s on one shared H100.", "rev-vdW-DF2 force constants of an adsorbate by finite differences in our DFT code, 2 runs (95 atoms): 526 to 740 s each on 16 vCPUs (AMD EPYC, Intel Xeon)."]}